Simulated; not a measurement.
{"material": "amorphous Ta₀.₆Ga₀.₄O₂.₁ on Si", "family": "amorphous insulators on silicon, germanium and other cubic channels", "design": {"channel": "Si", "host": "Ta", "guest": "Ga", "share": 0.4, "nitrogen": 0}, "what": "one periodic stack of amorphous Ta₀.₆Ga₀.₄O₂.₁ and Si(001), with two interfaces", "formula": "Ga15Ta23O96Si88", "method": "A stack is periodic, with two abrupt interfaces on Si(001), and has no native oxide, interlayer, hydrogen or fixed charge. The insulator has just enough extra anions to take the electrons of the faces' cut bonds. The insulator was melted and quenched between the faces by the learned potential PET-MAD, with every mass set to 25 u, under restraints that keep the channel whole, its back bonds free of anions, the anions apart and the film unpolarised. Then r²SCAN relaxed it for up to about eight steps at one k-point, with the channel's inner planes held, and lined up the two sides by the potentials at their atoms. The insulator's edges are medians over 6 cells of the glass alone, which PET-MAD quenched and r²SCAN relaxed. They are from PBE0 with 1/ε∞ of exact exchange, in one snapshot of PET-MAD's zero-point and 300 K vibrations. The channel's edges are HSE06's at r²SCAN's lattice, with the valence edge raised as spin–orbit coupling raises r²SCAN's. The code is our DFT code, but for the channel's lattice and spin–orbit shift and the glass's ε∞, which are VASP's.", "check_against_measurements": {"summary": "This method failed its check, against internal photoemission from one group on 12 channels and photoemission from seven groups on silicon. Between channels, a change in the insulator's conduction edge over the channel's valence edge was 0.68 eV off (root mean square), where 0.5 was allowed and predicting no change gives 0.70. A change of insulator was 0.69 eV off for electrons, against 0.64, and 0.87 for holes, against 0.92. Without silica, both were about twice as far off as predicting no change. Against internal photoemission, the conduction edges of insulators other than silica lay 0.5 eV too low on silicon, on average, and 0.5 eV too high on germanium. Barriers for holes were 0.7 eV too high on average, and Al₂O₃'s and HfO₂'s on silicon 0.9 to 2.3 eV too high. Nine of the alloy channels weren't compared, SiGe among them. The channel's gap, which the barrier for electrons subtracts, is unchecked, as are the density, the permittivity and the bonds.", "properties": {}}, "caveats": ["The potential feels no long-range field, and it sets where the ions near the interface end up, and so the interface's dipole. Melting eight pairs again in r²SCAN moved their mean barriers by up to 0.7 eV, and the standard errors leave that out.", "A stack has a gap if r²SCAN gives it over 0.3 eV at its one k-point. The others are averaged in, and the mean is unsound if they are the majority.", "By our own rule, a cell is partly crystallised if its cations' strongest Bragg peak is over half a perfect crystal's. Glassy ones have 0.15 to 0.4 of it, and some lie between.", "The hybrid's gaps of these glasses can miss those of real films by about 2 eV either way. Silica's is 9.9 eV against a measured 8.9 (Afanas'ev and Stesmans, 2000)."], "against_photoemission": "This very pair wasn't compared. In the check's Ta₂O₅ on Si, the barrier for holes is 0.53 eV above one group's measured value. This design may miss by another amount.", "this_stack": {"electron_barrier_ev": 0.784, "hole_barrier_ev": 4.152, "r2scan_gap_at_one_k_point_ev": 0.951}, "mean_of_all_stacks": {"electron_barrier_ev": 0.589, "hole_barrier_ev": 4.351, "percent_with_a_gap": 80.0}, "partly_crystallised": false, "strongest_bragg_peak_of_the_cations": 0.199, "mean_atom_of_the_channel_faces": {"bonds_to_insulator_anions": 2.062, "bonds_to_insulator_cations": 0.0, "bonds_along_the_face": 0.0, "share_with_under_four_bonds": 0.0}, "largest_force_left_ev_angstrom": 0.074, "quench_ps": 14.1, "structure_from_learned_potential": {"lattice_angstrom": [[10.88, 0.0, 0.0], [0.0, 10.88, 0.0], [0.0, 0.0, 31.699]], "sites_fractional": [["Si", 0.9755, 0.9791, 0.4271], ["Si", 0.2616, 0.2719, 0.4331], ["Si", 0.979, 0.4727, 0.4278], ["Si", 0.2559, 0.783, 0.4296], ["Si", 0.473, 0.9831, 0.4271], ["Si", 0.7634, 0.2682, 0.4373], ["Si", 0.4738, 0.472, 0.429], ["Si", 0.7611, 0.781, 0.4332], ["Si", 0.1258, 0.3737, 0.3861], ["Si", 0.366, 0.1293, 0.3876], ["Si", 0.1177, 0.8761, 0.3831], ["Si", 0.3672, 0.6258, 0.3907], ["Si", 0.6215, 0.3658, 0.3877], ["Si", 0.8713, 0.1295, 0.3859], ["Si", 0.6237, 0.8795, 0.3867], ["Si", 0.8668, 0.6266, 0.3909], ["Si", 0.001, 0.248, 0.3432], ["Si", 0.2474, 0.0022, 0.343], ["Si", 0.9942, 0.7432, 0.3439], ["Si", 0.2493, 0.5023, 0.3443], ["Si", 0.4973, 0.2461, 0.3438], ["Si", 0.7498, 0.0021, 0.3434], ["Si", 0.4982, 0.7478, 0.3455], ["Si", 0.7463, 0.4988, 0.3455], ["Si", 0.125, 0.125, 0.3003], ["Si", 0.375, 0.375, 0.3003], ["Si", 0.125, 0.625, 0.3003], ["Si", 0.375, 0.875, 0.3003], ["Si", 0.625, 0.125, 0.3003], ["Si", 0.875, 0.375, 0.3003], ["Si", 0.625, 0.625, 0.3003], ["Si", 0.875, 0.875, 0.3003], ["Si", 0.0, 0.0, 0.2574], ["Si", 0.25, 0.25, 0.2574], ["Si", 0.0, 0.5, 0.2574], ["Si", 0.25, 0.75, 0.2574], ["Si", 0.5, 0.0, 0.2574], ["Si", 0.75, 0.25, 0.2574], ["Si", 0.5, 0.5, 0.2574], ["Si", 0.75, 0.75, 0.2574], ["Si", 0.125, 0.375, 0.2145], ["Si", 0.375, 0.125, 0.2145], ["Si", 0.125, 0.875, 0.2145], ["Si", 0.375, 0.625, 0.2145], ["Si", 0.625, 0.375, 0.2145], ["Si", 0.875, 0.125, 0.2145], ["Si", 0.625, 0.875, 0.2145], ["Si", 0.875, 0.625, 0.2145], ["Si", 0.0, 0.25, 0.1716], ["Si", 0.25, 0.0, 0.1716], ["Si", 0.0, 0.75, 0.1716], ["Si", 0.25, 0.5, 0.1716], ["Si", 0.5, 0.25, 0.1716], ["Si", 0.75, 0.0, 0.1716], ["Si", 0.5, 0.75, 0.1716], ["Si", 0.75, 0.5, 0.1716], ["Si", 0.125, 0.125, 0.1287], ["Si", 0.375, 0.375, 0.1287], ["Si", 0.125, 0.625, 0.1287], ["Si", 0.375, 0.875, 0.1287], ["Si", 0.625, 0.125, 0.1287], ["Si", 0.875, 0.375, 0.1287], ["Si", 0.625, 0.625, 0.1287], ["Si", 0.875, 0.875, 0.1287], ["Si", 0.0036, 0.9958, 0.0845], ["Si", 0.2518, 0.2494, 0.0848], ["Si", 0.0018, 0.4939, 0.0856], ["Si", 0.2546, 0.7498, 0.0847], ["Si", 0.5009, 0.9955, 0.0863], ["Si", 0.7553, 0.2483, 0.0856], ["Si", 0.4966, 0.4996, 0.0859], ["Si", 0.7556, 0.7483, 0.0867], ["Si", 0.1244, 0.3701, 0.0407], ["Si", 0.3764, 0.1186, 0.0433], ["Si", 0.1346, 0.8751, 0.0403], ["Si", 0.3776, 0.6244, 0.0405], ["Si", 0.6231, 0.3722, 0.0456], ["Si", 0.8817, 0.1236, 0.0417], ["Si", 0.6319, 0.8733, 0.0447], ["Si", 0.8786, 0.6212, 0.0441], ["Si", 0.028, 0.2184, 0.9964], ["Si", 0.2438, 0.0171, 0.995], ["Si", 0.0244, 0.7265, 0.0025], ["Si", 0.2281, 0.5177, 0.9997], ["Si", 0.5233, 0.2234, 0.0038], ["Si", 0.7324, 0.0203, 0.0018], ["Si", 0.5325, 0.7298, 0.0015], ["Si", 0.7301, 0.5131, 0.0044], ["O", 0.0265, 0.6122, 0.5559], ["O", 0.3959, 0.3486, 0.7924], ["Ta", 0.3948, 0.3794, 0.9183], ["O", 0.9681, 0.4746, 0.7005], ["O", 0.693, 0.6939, 0.8368], ["Ta", 0.6234, 0.4605, 0.5205], ["O", 0.6934, 0.3288, 0.4835], ["O", 0.95, 0.2896, 0.5227], ["O", 0.4024, 0.3545, 0.614], ["O", 0.1266, 0.6521, 0.7573], ["O", 0.1743, 0.3702, 0.5546], ["O", 0.911, 0.0792, 0.7923], ["O", 0.2239, 0.8136, 0.822], ["Ta", 0.9124, 0.3159, 0.7136], ["O", 0.6124, 0.3648, 0.7362], ["O", 0.8518, 0.0652, 0.5523], ["Ta", 0.7642, 0.6765, 0.7841], ["O", 0.7155, 0.9159, 0.6921], ["O", 0.902, 0.8039, 0.7929], ["Ga", 0.5145, 0.2351, 0.5896], ["O", 0.428, 0.9461, 0.7734], ["Ta", 0.4401, 0.91, 0.913], ["O", 0.612, 0.1384, 0.5418], ["Ga", 0.338, 0.4203, 0.5641], ["O", 0.1419, 0.3803, 0.792], ["Ta", 0.6215, 0.2355, 0.6939], ["O", 0.7087, 0.736, 0.9179], ["O", 0.8012, 0.523, 0.5165], ["O", 0.6644, 0.2975, 0.8178], ["O", 0.4921, 0.8089, 0.9599], ["O", 0.968, 0.2625, 0.9521], ["O", 0.7486, 0.23, 0.9044], ["O", 0.0331, 0.5046, 0.4757], ["O", 0.7512, 0.494, 0.8914], ["O", 0.5485, 0.5065, 0.8416], ["O", 0.2268, 0.1322, 0.8086], ["O", 0.4645, 0.762, 0.8787], ["O", 0.0522, 0.2214, 0.7205], ["O", 0.5619, 0.0849, 0.7164], ["O", 0.4093, 0.1096, 0.5756], ["O", 0.9611, 0.786, 0.9614], ["O", 0.0816, 0.5561, 0.8371], ["O", 0.6009, 0.6052, 0.5506], ["Ta", 0.6262, 0.6019, 0.8848], ["Ga", 0.7812, 0.1981, 0.7874], ["O", 0.1999, 0.428, 0.6519], ["O", 0.3723, 0.8751, 0.4373], ["Ga", 0.5896, 0.6212, 0.7103], ["O", 0.1083, 0.0826, 0.5521], ["O", 0.7345, 0.3318, 0.5663], ["Ga", 0.2624, 0.2883, 0.8236], ["O", 0.8269, 0.9441, 0.8722], ["O", 0.6138, 0.2083, 0.6351], ["Ta", 0.3757, 0.4197, 0.6714], ["Ta", 0.479, 0.0126, 0.5324], ["O", 0.136, 0.1184, 0.9839], ["Ga", 0.816, 0.9478, 0.8145], ["O", 0.3538, 0.9769, 0.8633], ["O", 0.6273, 0.1226, 0.9892], ["Ta", 0.1485, 0.9232, 0.513], ["O", 0.3128, 0.4927, 0.7243], ["Ga", 0.3222, 0.7065, 0.8527], ["O", 0.8193, 0.7652, 0.5586], ["O", 0.8745, 0.8766, 0.4427], ["O", 0.5168, 0.7764, 0.7111], ["O", 0.2055, 0.221, 0.477], ["Ta", 0.7714, 0.1896, 0.5252], ["Ta", 0.8726, 0.3687, 0.9163], ["O", 0.5687, 0.021, 0.9031], ["Ta", 0.0689, 0.62, 0.8904], ["O", 0.8898, 0.3333, 0.7729], ["O", 0.8799, 0.3638, 0.4378], ["Ga", 0.9093, 0.6248, 0.6872], ["O", 0.5973, 0.5825, 0.7682], ["O", 0.3676, 0.3746, 0.445], ["Ta", 0.124, 0.5101, 0.6077], ["Ga", 0.9778, 0.0712, 0.5909], ["O", 0.2307, 0.6704, 0.8997], ["Ga", 0.1174, 0.2328, 0.525], ["O", 0.183, 0.7865, 0.476], ["O", 0.565, 0.8764, 0.5492], ["O", 0.3374, 0.5906, 0.8115], ["O", 0.9371, 0.189, 0.6278], ["O", 0.1284, 0.6255, 0.9864], ["O", 0.3147, 0.9745, 0.9511], ["Ta", 0.2278, 0.5273, 0.7735], ["O", 0.7845, 0.14, 0.4679], ["O", 0.3136, 0.9539, 0.5213], ["Ta", 0.2892, 0.9688, 0.8076], ["O", 0.9578, 0.7462, 0.8829], ["O", 0.957, 0.0066, 0.7051], ["Ta", 0.5747, 0.9184, 0.7357], ["O", 0.076, 0.8434, 0.558], ["O", 0.7887, 0.4318, 0.9674], ["O", 0.786, 0.9603, 0.9589], ["O", 0.9972, 0.4981, 0.923], ["O", 0.6881, 0.8661, 0.7764], ["O", 0.6924, 0.7482, 0.4763], ["Ta", 0.9537, 0.4711, 0.5281], ["Ga", 0.8374, 0.317, 0.6142], ["O", 0.9702, 0.773, 0.7103], ["O", 0.9574, 0.4316, 0.5945], ["O", 0.2717, 0.5657, 0.583], ["O", 0.0534, 0.0069, 0.4714], ["O", 0.9339, 0.3404, 0.8612], ["O", 0.8682, 0.553, 0.7956], ["O", 0.0612, 0.65, 0.6345], ["Ga", 0.9762, 0.428, 0.8148], ["O", 0.7749, 0.1889, 0.727], ["Ga", 0.0511, 0.7988, 0.7639], ["O", 0.689, 0.0775, 0.8204], ["Ta", 0.6299, 0.1637, 0.8716], ["O", 0.5086, 0.5297, 0.6716], ["Ga", 0.6681, 0.7511, 0.5327], ["O", 0.1355, 0.9481, 0.7655], ["Ta", 0.5539, 0.4137, 0.7917], ["O", 0.4952, 0.5174, 0.9182], ["O", 0.273, 0.3514, 0.8766], ["O", 0.4388, 0.2781, 0.6922], ["O", 0.4859, 0.3639, 0.5421], ["Ta", 0.9553, 0.7499, 0.5906], ["O", 0.2793, 0.4497, 0.9574], ["O", 0.8483, 0.7231, 0.6425], ["Ta", 0.8409, 0.8401, 0.9184], ["O", 0.6302, 0.6192, 0.9894], ["O", 0.95, 0.9216, 0.6202], ["O", 0.4561, 0.2738, 0.9612], ["Ga", 0.0327, 0.0781, 0.7511], ["O", 0.5109, 0.0384, 0.4733], ["O", 0.7803, 0.3423, 0.6692], ["O", 0.7596, 0.6472, 0.7187], ["O", 0.5383, 0.5198, 0.473], ["Ta", 0.8756, 0.8902, 0.6763], ["O", 0.4953, 0.2633, 0.8796]]}, "structure_after_r2scan": {"lattice_angstrom": [[10.88, 0.0, 0.0], [0.0, 10.88, 0.0], [0.0, 0.0, 31.699]], "sites_fractional": [["Si", 0.9788, 0.9807, 0.4249], ["Si", 0.2649, 0.2763, 0.431], ["Si", 0.9807, 0.4753, 0.4256], ["Si", 0.2601, 0.7872, 0.4283], ["Si", 0.4766, 0.9868, 0.4261], ["Si", 0.7658, 0.2706, 0.4336], ["Si", 0.4752, 0.4758, 0.427], ["Si", 0.7644, 0.7845, 0.4319], ["Si", 0.1275, 0.3763, 0.3849], ["Si", 0.3679, 0.1312, 0.3871], ["Si", 0.1203, 0.8774, 0.3822], ["Si", 0.3685, 0.6291, 0.3902], ["Si", 0.6222, 0.3691, 0.3873], ["Si", 0.8725, 0.133, 0.386], ["Si", 0.6264, 0.8827, 0.3862], ["Si", 0.8675, 0.6291, 0.3904], ["Si", 0.002, 0.2488, 0.3426], ["Si", 0.2495, 0.0036, 0.3424], ["Si", 0.9955, 0.7443, 0.3433], ["Si", 0.2516, 0.5042, 0.3435], ["Si", 0.4989, 0.248, 0.3432], ["Si", 0.7525, 0.004, 0.3428], ["Si", 0.4999, 0.7502, 0.345], ["Si", 0.7478, 0.4999, 0.345], ["Si", 0.125, 0.125, 0.3003], ["Si", 0.375, 0.375, 0.3003], ["Si", 0.125, 0.625, 0.3003], ["Si", 0.375, 0.875, 0.3003], ["Si", 0.625, 0.125, 0.3003], ["Si", 0.875, 0.375, 0.3003], ["Si", 0.625, 0.625, 0.3003], ["Si", 0.875, 0.875, 0.3003], ["Si", 0.0, 0.0, 0.2574], ["Si", 0.25, 0.25, 0.2574], ["Si", 0.0, 0.5, 0.2574], ["Si", 0.25, 0.75, 0.2574], ["Si", 0.5, 0.0, 0.2574], ["Si", 0.75, 0.25, 0.2574], ["Si", 0.5, 0.5, 0.2574], ["Si", 0.75, 0.75, 0.2574], ["Si", 0.125, 0.375, 0.2145], ["Si", 0.375, 0.125, 0.2145], ["Si", 0.125, 0.875, 0.2145], ["Si", 0.375, 0.625, 0.2145], ["Si", 0.625, 0.375, 0.2145], ["Si", 0.875, 0.125, 0.2145], ["Si", 0.625, 0.875, 0.2145], ["Si", 0.875, 0.625, 0.2145], ["Si", 0.0, 0.25, 0.1716], ["Si", 0.25, 0.0, 0.1716], ["Si", 0.0, 0.75, 0.1716], ["Si", 0.25, 0.5, 0.1716], ["Si", 0.5, 0.25, 0.1716], ["Si", 0.75, 0.0, 0.1716], ["Si", 0.5, 0.75, 0.1716], ["Si", 0.75, 0.5, 0.1716], ["Si", 0.125, 0.125, 0.1287], ["Si", 0.375, 0.375, 0.1287], ["Si", 0.125, 0.625, 0.1287], ["Si", 0.375, 0.875, 0.1287], ["Si", 0.625, 0.125, 0.1287], ["Si", 0.875, 0.375, 0.1287], ["Si", 0.625, 0.625, 0.1287], ["Si", 0.875, 0.875, 0.1287], ["Si", 0.0019, 0.9977, 0.0846], ["Si", 0.2514, 0.25, 0.0848], ["Si", 0.0008, 0.4959, 0.0852], ["Si", 0.2508, 0.7518, 0.0844], ["Si", 0.4999, 0.9964, 0.0862], ["Si", 0.7536, 0.2503, 0.0861], ["Si", 0.4955, 0.5002, 0.0863], ["Si", 0.7552, 0.7487, 0.0862], ["Si", 0.1254, 0.3728, 0.0405], ["Si", 0.3746, 0.1186, 0.0427], ["Si", 0.1277, 0.8758, 0.039], ["Si", 0.3754, 0.6257, 0.0411], ["Si", 0.6208, 0.3727, 0.0457], ["Si", 0.8818, 0.129, 0.0423], ["Si", 0.6309, 0.8747, 0.0445], ["Si", 0.8763, 0.6212, 0.0423], ["Si", 0.0264, 0.2252, 0.9966], ["Si", 0.2359, 0.0205, 0.9957], ["Si", 0.0217, 0.7246, 1.0], ["Si", 0.2298, 0.5193, 0.9993], ["Si", 0.5243, 0.2221, 0.0041], ["Si", 0.735, 0.0226, 0.0037], ["Si", 0.5284, 0.7309, 0.0026], ["Si", 0.7236, 0.5148, 0.0043], ["O", 0.0264, 0.6213, 0.5538], ["O", 0.3872, 0.3795, 0.7866], ["Ta", 0.3998, 0.3808, 0.9186], ["O", 0.9714, 0.4983, 0.701], ["O", 0.6895, 0.7108, 0.8362], ["Ta", 0.6284, 0.4659, 0.5179], ["O", 0.6993, 0.3362, 0.4818], ["O", 0.9532, 0.2964, 0.5214], ["O", 0.4067, 0.3699, 0.6111], ["O", 0.1189, 0.6628, 0.7596], ["O", 0.1777, 0.381, 0.5514], ["O", 0.9065, 0.1033, 0.7918], ["O", 0.2124, 0.8326, 0.8179], ["Ta", 0.9138, 0.3409, 0.715], ["O", 0.6106, 0.4032, 0.7296], ["O", 0.8577, 0.0669, 0.5471], ["Ta", 0.7642, 0.702, 0.7842], ["O", 0.7221, 0.937, 0.6923], ["O", 0.8995, 0.8319, 0.7918], ["Ga", 0.5187, 0.2462, 0.5867], ["O", 0.4275, 0.9672, 0.7712], ["Ta", 0.4262, 0.906, 0.9148], ["O", 0.6171, 0.1464, 0.5416], ["Ga", 0.3412, 0.4306, 0.5605], ["O", 0.1411, 0.4075, 0.7943], ["Ta", 0.624, 0.2618, 0.6924], ["O", 0.7003, 0.7491, 0.9169], ["O", 0.8067, 0.5317, 0.5132], ["O", 0.6663, 0.3417, 0.8093], ["O", 0.4804, 0.8053, 0.9605], ["O", 0.9685, 0.2749, 0.9522], ["O", 0.7528, 0.2325, 0.9059], ["O", 0.0385, 0.5094, 0.4734], ["O", 0.7451, 0.5056, 0.8888], ["O", 0.5375, 0.5281, 0.839], ["O", 0.2338, 0.1522, 0.8074], ["O", 0.4521, 0.7635, 0.8781], ["O", 0.0521, 0.2438, 0.7206], ["O", 0.5649, 0.1093, 0.7149], ["O", 0.4133, 0.1206, 0.5741], ["O", 0.9673, 0.7679, 0.9532], ["O", 0.0684, 0.5786, 0.8477], ["O", 0.606, 0.61, 0.5488], ["Ta", 0.6193, 0.6115, 0.8833], ["Ga", 0.7833, 0.2319, 0.79], ["O", 0.2028, 0.4419, 0.6498], ["O", 0.3775, 0.8777, 0.4371], ["Ga", 0.5908, 0.6443, 0.7076], ["O", 0.1135, 0.0923, 0.55], ["O", 0.7382, 0.3419, 0.5641], ["Ga", 0.2666, 0.3095, 0.8211], ["O", 0.7975, 0.9668, 0.8721], ["O", 0.6155, 0.2311, 0.634], ["Ta", 0.3803, 0.443, 0.6668], ["Ta", 0.4819, 0.0202, 0.5309], ["O", 0.1316, 0.1233, 0.9826], ["Ga", 0.8105, 0.9739, 0.8136], ["O", 0.3532, 0.9812, 0.8617], ["O", 0.6303, 0.1234, 0.9887], ["Ta", 0.1517, 0.9311, 0.5103], ["O", 0.3156, 0.5228, 0.719], ["Ga", 0.3036, 0.7241, 0.8515], ["O", 0.8184, 0.7719, 0.5593], ["O", 0.8789, 0.8787, 0.4416], ["O", 0.5214, 0.802, 0.7084], ["O", 0.2092, 0.2243, 0.4749], ["Ta", 0.7762, 0.1963, 0.5227], ["Ta", 0.8701, 0.3793, 0.9169], ["O", 0.5612, 0.0117, 0.9092], ["Ta", 0.053, 0.6547, 0.8992], ["O", 0.8978, 0.3606, 0.7744], ["O", 0.8835, 0.3668, 0.4369], ["Ga", 0.9116, 0.6482, 0.6893], ["O", 0.594, 0.6143, 0.7664], ["O", 0.3703, 0.3786, 0.444], ["Ta", 0.1268, 0.5218, 0.605], ["Ga", 0.9803, 0.0783, 0.5868], ["O", 0.2168, 0.7111, 0.9009], ["Ga", 0.1214, 0.241, 0.5226], ["O", 0.1866, 0.7925, 0.4747], ["O", 0.5652, 0.8822, 0.5478], ["O", 0.3294, 0.6139, 0.8095], ["O", 0.9324, 0.1936, 0.6233], ["O", 0.1301, 0.6265, 0.9839], ["O", 0.3012, 0.975, 0.9508], ["Ta", 0.2322, 0.5423, 0.7697], ["O", 0.7797, 0.1442, 0.4663], ["O", 0.3163, 0.9651, 0.5192], ["Ta", 0.29, 0.988, 0.8062], ["O", 0.9459, 0.7757, 0.8771], ["O", 0.9594, 0.0307, 0.7029], ["Ta", 0.5768, 0.9428, 0.7339], ["O", 0.0741, 0.8539, 0.5553], ["O", 0.7731, 0.4352, 0.965], ["O", 0.799, 0.962, 0.9615], ["O", 0.9815, 0.5159, 0.925], ["O", 0.6843, 0.8945, 0.7772], ["O", 0.6954, 0.7534, 0.4753], ["Ta", 0.9582, 0.4789, 0.5252], ["Ga", 0.8409, 0.3273, 0.612], ["O", 0.9764, 0.7959, 0.7112], ["O", 0.9647, 0.4388, 0.5929], ["O", 0.2753, 0.5752, 0.5802], ["O", 0.0571, 0.0139, 0.469], ["O", 0.9286, 0.3558, 0.8608], ["O", 0.8711, 0.581, 0.7951], ["O", 0.0687, 0.6649, 0.6311], ["Ga", 0.9768, 0.458, 0.8185], ["O", 0.7724, 0.2216, 0.7294], ["Ga", 0.0571, 0.8175, 0.7674], ["O", 0.6853, 0.1125, 0.8218], ["Ta", 0.6331, 0.1489, 0.8787], ["O", 0.5106, 0.5572, 0.667], ["Ga", 0.6696, 0.7576, 0.5315], ["O", 0.1338, 0.9718, 0.7646], ["Ta", 0.5501, 0.445, 0.7869], ["O", 0.4991, 0.5187, 0.918], ["O", 0.2854, 0.36, 0.8748], ["O", 0.4413, 0.3034, 0.6897], ["O", 0.4887, 0.3704, 0.5392], ["Ta", 0.9589, 0.7609, 0.5892], ["O", 0.2833, 0.4535, 0.9564], ["O", 0.856, 0.7394, 0.6431], ["Ta", 0.8314, 0.8527, 0.9158], ["O", 0.6264, 0.6228, 0.9886], ["O", 0.9552, 0.9332, 0.6187], ["O", 0.4591, 0.2722, 0.9608], ["Ga", 0.029, 0.0988, 0.7501], ["O", 0.5161, 0.0445, 0.4723], ["O", 0.7888, 0.3566, 0.6676], ["O", 0.7606, 0.6702, 0.7188], ["O", 0.5419, 0.5248, 0.4709], ["Ta", 0.8817, 0.9095, 0.6753], ["O", 0.5075, 0.2599, 0.8798]]}, "definitions": "The barrier for holes is the channel's valence edge less the insulator's, and that for electrons is the insulator's conduction edge less the channel's. By our own rule, the glass's valence edge passes over one filled level for every 20 anions, which in oxides usually puts it 0.2 to 0.7 eV under the highest, and with nitrogen can put it further. Its conduction edge passes over up to as many empty levels that are spread over fewer than ten atoms.", "run_times": ["r²SCAN and HSE06 on the channel's crystal in our DFT code (8 atoms): 26 s on 16 vCPUs (Intel Xeon).", "melt, quench and vibrations of the glass with PET-MAD, 6 runs (105 atoms): 2,636 to 2,889 s each on 4 vCPUs (AMD EPYC).", "r²SCAN relaxation of the glass in our DFT code, 6 runs (105 atoms): 192 to 932 s each on 16 vCPUs (AMD EPYC, Intel Xeon).", "levels of the glass in our DFT code, once with HSE06 and twice with dielectric-dependent PBE0, 6 runs (105 atoms): 303 to 545 s each on 16 vCPUs (AMD EPYC, Intel Xeon).", "melt and quench of the insulator on the channel with PET-MAD, 10 runs (222 atoms): 634 to 1,440 s each on 16 vCPUs (AMD EPYC, Intel Xeon).", "r²SCAN relaxation of the stack in our DFT code, 10 runs (222 atoms): 136 to 588 s each on 16 vCPUs (AMD EPYC, Intel Xeon)."]}